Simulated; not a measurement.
{"formula": "MnNi6Pt5", "space_group": "Cmmm", "property": "electric field gradients and quadrupole couplings", "method": {"name": "r²SCAN", "program": "our DFT code", "known_error": "These runs use our DFT code's usual PAW data, as the ground state did."}, "notes": ["The gradients are for atoms at rest. Vzz is the tensor's principal value of largest size. A coupling is the size of eQVzz/h, for the isotope's tabulated quadrupole moment Q (Stone, IAEA, INDC(NDS)-0833, 2021). A site's number counts its element's sites in the structure's order.", "Spin–orbit coupling is left out, which can move the gradients at and beside Pt. In our tests it moved some heavy elements' by next to nothing, and Bi's in Bi₂Se₃ by over half.", "The gradients are those of the magnetic state, whose order, uneven filling of the orbitals or slight distortion can give a site a gradient or an asymmetry that the structure's symmetry forbids. Where it makes a site's atoms differ, the largest is given. An NQR line leaves out the hyperfine field of that order, which would split it.", "The remaining notes are on the crystal's structure and ground state.", "r²SCAN can give a metal moments that are too large, or that the real one lacks, and can choose the wrong order."], "caution": "Some of these results are doubtful; see the notes after them.", "values": {"sites": {"Mn": {"Vzz_1e21_V_per_m2": 2.63, "asymmetry": 0.27, "isotope": "55Mn", "quadrupole_coupling_size_MHz": 21.0, "highest_NQR_line_MHz": 6.21}, "Ni1": {"Vzz_1e21_V_per_m2": 3.7, "asymmetry": 0.03, "isotope": "61Ni", "quadrupole_coupling_size_MHz": 14.5, "highest_NQR_line_MHz": 7.25}, "Ni2": {"Vzz_1e21_V_per_m2": 2.6, "asymmetry": 0.4, "isotope": "61Ni", "quadrupole_coupling_size_MHz": 10.2, "highest_NQR_line_MHz": 5.23}, "Pt1": {"Vzz_1e21_V_per_m2": 7.01, "asymmetry": 0.25, "Vzz_axis": "along c"}, "Pt2": {"Vzz_1e21_V_per_m2": 2.99, "asymmetry": 0.72, "Vzz_axis": "along c"}, "Pt3": {"Vzz_1e21_V_per_m2": 9.25, "asymmetry": 0.16, "Vzz_axis": "along c"}}}, "structure": {"cell": {"a": 3.776, "b": 11.347, "c": 7.278}, "sites": [["Mn", "2a", 0, 0, 0], ["Ni", "4l", 0, 0.5, 0.251], ["Ni", "8n", 0, 0.1662, 0.2487], ["Pt", "2d", 0, 0, 0.5], ["Pt", "4i", 0, 0.3379, 0], ["Pt", "4j", 0, 0.334, 0.5]], "relaxed_in": "r²SCAN", "starting_structure": "a calculated one from the Alexandria database"}, "ground_state": {"method": "r²SCAN", "program": "our DFT code", "energy_above_hull_meV_per_atom": 45, "magnetic_order": "ferromagnetic"}, "notes_on_the_results": {"notes": ["At Pt2, a coarser mesh of k-points changes the gradient by 14%.", "By Löwdin's projections in our DFT code, Pt1's d orbitals hold 9.04 electrons, and dxy + dx²−y² − (dxz + dyz)/2 − dz² is −0.09, with z along the axis of Vzz; Pt2's d orbitals hold 9.09 electrons, and dxy + dx²−y² − (dxz + dyz)/2 − dz² is −0.01, with z along the axis of Vzz; Pt3's d orbitals hold 9.04 electrons, and dxy + dx²−y² − (dxz + dyz)/2 − dz² is −0.09, with z along the axis of Vzz. These counts move charge from anions to cations, so they compare only between sites with like neighbours, and to about 0.03 electron. A positive imbalance makes Vzz more positive, but uneven p orbitals, which aren't counted, often outweigh it.", "The gradient at Pt1, Pt2 and Pt3 is what is left of large parts that cancel.", "The gradient at Ni1 and Ni2 is less sure than the known error says. In our repeats of gradients over 0.3 × 10²¹ V/m² that passed our other checks, our DFT code's and VASP's sizes differed by over a quarter at 17 of 48 sites of Ni, against 4% of the sites of most other elements.", "At Mn, Ni1 and Ni2, a coarser mesh of k-points may change the gradient by up to a quarter, or by 0.04 × 10²¹ V/m² where it is small.", "We haven't compared a gradient at Pt1, Pt2 and Pt3 with measurement, so the known error doesn't cover it."]}, "run_times": {"this_property": ["Our DFT code, r²SCAN single point with electric field gradients (12 atoms, 1,152 k-points, spin-polarised): 88 s on 16 vCPUs (Intel Xeon).", "Our DFT code, r²SCAN single point with electric field gradients on a coarser k-mesh as a check (12 atoms, 540 k-points, spin-polarised): 5.6 min on 4 vCPUs (Intel Xeon).", "Our DFT code, r²SCAN single point (12 atoms, 540 k-points, spin-polarised): 53 s on 16 vCPUs (AMD EPYC).", "Together these used 60 vCPU-minutes."]}}